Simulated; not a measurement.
{"formula": "Al2CS", "space_group": "I-42d", "property": "point defect", "of": {"defect": "interstitial H"}, "method": {"name": "HSE06 supercell at one k-point, with the atoms held where r²SCAN left them after a search in PBEsol, and corrected for its size", "program": "VASP 6.6.1, with our DFT code for the band gap and the permittivities, and pydefect 0.10.1 for the correction", "known_error": "Hydrogen's levels were 0.09 eV from measured ones on average in eight semiconductors."}, "notes": ["Charges from +1 to −1 were calculated, in a supercell of 64 atoms whose images lie 10.0 Å apart. There, at one mean-value k-point, away from Γ, VASP relaxed eleven defect structures with PBEsol, and then, with r²SCAN, the best at each charge that the defect held. A relaxation stops, often at its first step in the second functional, once it is predicted to gain under 4 meV more in the first or 8 meV in the second, and that gain is counted. One that runs out of steps may have up to 50 meV left. The size correction (after Kumagai and Oba) uses a static permittivity of 8.9 to 10.4 by axis.", "Only its likeliest places were calculated, so a lower one may have been missed. Only the nearest neighbours are listed, so longer bonds may be left out.", "The remaining notes are on the crystal's structure and ground state.", "The gap in r²SCAN is typically 20 to 30% too narrow, by our tests."], "caution": "Some of these results are doubtful; see the notes after them.", "values": {"host_band_gap_eV": 2.52, "stable_charges": [1, -1], "transition_levels": [{"charges": "+1/-1", "above_valence_band_eV": 2.07, "below_conduction_band_eV": 0.45}]}, "structure": {"cell": {"a": 5.015, "c": 9.68}, "sites": [["Al", "8d", 0.1762, 0.25, 0.125], ["C", "4a", 0, 0, 0], ["S", "4b", 0, 0, 0.5]], "relaxed_in": "r²SCAN", "starting_structure": "a calculated one from the Open Quantum Materials Database"}, "ground_state": {"method": "r²SCAN", "program": "our DFT code", "energy_above_hull_meV_per_atom": 0, "magnetic_order": "none"}, "notes_on_the_results": {"notes": ["VASP then ran HSE06 on three of the defect's structures and on the perfect cell, with the atoms held. Those are the states that were stable in r²SCAN or might become so, and the hybrid hasn't tested any other charge. The valence-band top is the perfect cell's highest level, moved by r²SCAN's step from its k-point to the true top, and the gap of 2.5 eV is HSE06's by our DFT code.", "As the Fermi level rises through the gap, the defect's charge goes from +1 to −1. (+1/−1) lies 2.07 eV above the valence-band top and 0.45 eV below the conduction-band bottom. It takes more than one electron at once (negative U), and there the charge 0 lies 0.41 eV higher by a hydrogen-like estimate.", "Counting from the valence-band top, the study from r²SCAN's energies, in the same gap, has (+1/−1) at 2.10 eV.", "At a charge of +1, it has 1 C at 1.11 Å. At a charge of −1, it has 2 Al at 1.72 Å.", "HSE06 often makes so wide a gap too narrow, by a few tenths of an eV or, in the widest, by over 2 eV, so levels may lie further from one edge or both than is given, and one just inside the true gap may be missed."]}, "run_times": {"this_property": ["Our DFT code, r²SCAN single point (8 atoms, 75 k-points): 3 s on 4 vCPUs (AMD EPYC 9R45).", "Our DFT code, HSE06 single point with band energies (8 atoms, 75 k-points, bands at 2 k-points): 16 s on 16 vCPUs (Intel Xeon).", "Our DFT code, r²SCAN single point with band energies (8 atoms, 147 k-points, bands at 4 k-points): 3 s on 4 vCPUs (AMD EPYC 9R45).", "Our DFT code, r²SCAN DFPT Γ-point phonons, permittivity and Born charges with their ground state (8 atoms, 128 k-points, further k-points of its own for the field's response): 12 s on 16 vCPUs (Intel Xeon).", "pydefect, finite-size charge corrections, 13 runs: 2 to 3 s each on 4 vCPUs, summing to 33 s.", "Its runs, timed or not, include those on the perfect crystal, and the semilocal search for the defect's structures."]}}